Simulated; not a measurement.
{"formula": "SrSn5", "space_group": "Immm", "property": "Bader charges", "method": {"name": "r²SCAN, with Bader's analysis of the density", "program": "our DFT code", "known_error": "In our tests on over 100 crystals, our DFT code's and VASP's mean charges of an element differed by 0.01 e in the median, and by about 0.3 e at most, in perchlorates, where our DFT code's match a calculation with all the electrons."}, "notes": ["Sites are numbered by element in the order of the structure's list, and are given only where an element's atoms differ by 0.05 e or more.", "A Bader charge is not an oxidation state: in a salt it's usually smaller, and in an alloy it also counts how the atoms share the space.", "Our own script averages the atoms' charges, and gives any maximum of the density on a bond between two like atoms of a non-metal or metalloid to those atoms.", "Electrons between the atoms, as in an electride, count as an atom's unless the density has a maximum there.", "The values leave out spin–orbit coupling.", "The remaining notes are on the crystal's structure and ground state.", "r²SCAN puts grey tin, the reference for Sn, about 0.1 eV per atom too far below white tin, the metal (against the real difference in Mehl et al., arXiv:2010.07168). So a metal's formation energy can be about 0.1 eV too high for each Sn atom, as our fit to measured intermetallics also finds, with a wide scatter. That changes its energy above the hull only where elemental Sn is a competing phase."], "caution": "The crystal's structure or ground state is in some doubt; see the notes after the results.", "structure": {"cell": {"a": 4.521, "b": 7.132, "c": 11.007}, "sites": [["Sr", "2a", 0, 0, 0], ["Sn", "2d", 0.5, 0, 0.5], ["Sn", "8l", 0, 0.2064, 0.3354]], "relaxed_in": "r²SCAN", "starting_structure": "a calculated one from the Alexandria database"}, "values": {"mean_charges_e": {"Sr": 1.38, "Sn": -0.28}, "charges_of_unlike_sites_e": {"Sn1": -0.13, "Sn2": -0.31}, "mean_basin_volumes_Å3": {"Sr": 21.0, "Sn": 31.3}}, "ground_state": {"method": "r²SCAN", "program": "our DFT code", "energy_above_hull_meV_per_atom": 70, "magnetic_order": "none"}, "notes_on_the_results": {"notes": ["The remaining notes are on the crystal's structure and ground state.", "Learned potentials relaxed some other structures of this formula and put them higher, and DFT didn't calculate them, so one may still be lower."]}, "run_times": {"this_property": ["Our DFT code, r²SCAN single point with Bader charges (6 atoms, 540 k-points): 15 s on 4 vCPUs (AMD EPYC)."]}}